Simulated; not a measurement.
{"material": "amorphous Si₈₁Ta₁₉ oxynitride with 28% N", "family": "silicate, aluminate and oxynitride glasses", "design": {"Al": 0, "Mg": 0, "Sr": 0, "La": 0, "Y": 0, "Sc": 0, "Ta": 19, "Ti": 0, "nitrogen": 28}, "nominal_atomic_percent": {"Si": 28.54, "Ta": 6.7, "O": 46.63, "N": 18.13}, "method": "A learned potential (a NEP fitted to r²SCAN) cooled 16 melts of about 402 atoms from 4075 K at 7 K/ps in LAMMPS. Anions were kept from pairing in the melts, and any percentage of N in the name is of the anions. The densities and neighbours are the potential's, at 300 K, over the 16 that stayed amorphous. The mean coordination counts the anions around a cation, which lie within 2.1 Å of Si and 2.6 Å of Ta, or 0.1 Å more for nitrogen. The neighbours are counted in the same way. The rest are means over small cells, which the potential quenched faster. r²SCAN in the DFT code relaxed the atoms without spin, in a cell whose volume the potential had set, and HSE06 was run on the result. A gap lies between a cell's highest filled and lowest empty levels at Γ, so tail and defect states count. The formation energy is from the elements' crystals and O₂ and N₂ molecules, with no correction. The quench is many orders of magnitude faster than any real melt's, and the glass has no hydrogen or pores, so a deposited film may be denser or lighter. This composition may crystallise, unmix or lose nitrogen when it is really melted.", "check_against_measurements": {"summary": "This method's density was compared with 56 measurements on bulk silicate, aluminate and oxynitride glasses, of which 23 were new after the potential's last refit. It was 4% low on average and 11% low at worst, in the only glass with Ta, and a change between two glasses was off by 3.7% (root mean square). Only one glass had Ti, and every one with nitrogen also had Mg, Sr, Sc, Y or La. The number density is the same quantity over the known mean mass, so it has the same errors. No deposited film was compared, and nor was any gap, formation energy or coordination number.", "properties": {"density": {"bar": "met", "least_change_taken_as_resolved": "8%"}, "number density": {"bar": "met", "least_change_taken_as_resolved": "8%"}}}, "density_g_per_cm3": {"mean": 3.569, "standard_error": 0.014}, "atoms_per_nm3": {"mean": 71.326, "standard_error": 0.274}, "mean_coordination": {"mean": 4.175, "standard_error": 0.006}, "formation_energy_ev_per_atom": {"mean": -2.282, "standard_error": 0.01}, "r2scan_gap_ev": {"mean": 2.614, "standard_error": 0.236}, "hse06_gap_ev": {"mean": 3.549, "standard_error": 0.235}, "each_glass_density_g_per_cm3": [3.574, 3.569, 3.471, 3.529, 3.545, 3.545, 3.611, 3.524, 3.7, 3.482, 3.556, 3.565, 3.636, 3.589, 3.614, 3.595], "neighbours": {"Si": {"O": {"number": 2.658, "distance_angstrom": 1.632}, "N": {"number": 1.342, "distance_angstrom": 1.732}}, "Ta": {"O": {"number": 2.872, "distance_angstrom": 1.97}, "N": {"number": 2.044, "distance_angstrom": 2.016}}}, "small_cells": {"asked": 6, "relaxed": 6, "with_hse06": 6, "whose_relaxation_ended_early": 0, "with_crystalline_order": 0}, "run_times": ["a learned potential's quench at 7 K/ps in LAMMPS, 4 melts to a run, 4 runs (400 to 403 atoms): 3,954 to 4,031 s each on 4 vCPUs (Intel Xeon).", "a learned potential's quench of 6 small cells in LAMMPS (82 atoms): 208 s on 4 vCPUs (AMD EPYC).", "r²SCAN relaxation, 6 runs (77 to 82 atoms): 39 to 84 s each on 16 vCPUs (AMD EPYC).", "r²SCAN single point, 6 runs (77 to 82 atoms): 5 to 9 s each on 16 vCPUs (AMD EPYC, Intel Xeon).", "HSE06 single point, 6 runs (77 to 82 atoms): 11 to 20 s each on 16 vCPUs (AMD EPYC, Intel Xeon)."]}